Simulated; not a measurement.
{"formula": "Fe3Am(BO3)4", "space_group": "C2", "property": "electric field gradients and quadrupole couplings", "method": {"name": "r²SCAN+U (U = 2.5 eV on Fe)", "program": "dft", "known_error": "In our tests on 74 crystals, none a known magnet or with a U, 83 quadrupole couplings lay typically 10% from the measured ones, but small ones can be far off, and in four salts with nearly degenerate d orbitals Fe's Mössbauer splittings were mostly 1.6 to 3 times too large."}, "notes": ["The gradients are for atoms at rest. Vzz is the tensor's principal value of largest size. A coupling is the size of eQVzz/h, for the isotope's tabulated quadrupole moment Q (Stone, IAEA, INDC(NDS)-0833, 2021). A site's number counts its element's sites in the structure's order.", "Spin–orbit coupling is left out, which can move the gradients at and beside Am. In our tests it moved some heavy elements' by next to nothing, and Bi's in Bi₂Se₃ by over half.", "The gradients are those of the magnetic state, whose order, uneven filling of the orbitals or slight distortion can give a site a gradient or an asymmetry that the structure's symmetry forbids. Where it makes a site's atoms differ, the largest is given. An NQR line leaves out the hyperfine field of that order, which would split it.", "The remaining notes are on the crystal's structure and ground state.", "Nearly all the compounds of Am from which the hull is built are copies of like elements' compounds, so a missing competing phase is likelier than usual.", "A partly filled 5f shell has several states in r²SCAN, and a calculation can end in one that is up to 0.1 eV per atom above the lowest, with another gap and another ranking of the magnetic orders. An order of the 5f electrons can distort a crystal far more here than it really does: in our tests it strained a cubic one by 3.5%. In our tests against measurement, r²SCAN bound trivalent americium too weakly, by about 0.8 eV for each Am atom, and tetravalent by 0.4. So it can make americium divalent where it really isn't.", "The ground state's moments on americium are the spins alone, without the orbital moments that spin–orbit coupling brings. In trivalent americium, the usual kind, the orbital moment cancels the spin, so americium may really have no moment.", "r²SCAN puts the filled 5f levels of americium too high and the empty ones too low, so the real gap may be much wider than r²SCAN's, as it was by 1.5 to 2 eV in our tests of three dioxides.", "With spin–orbit coupling a gap in r²SCAN+U is usually too narrow, so it needn't be nearer the real one than the gap without.", "r²SCAN+U can choose the wrong magnetic order, or give one to a crystal that really has none."], "caution": "Some of these results are doubtful; see the notes after them.", "values": {"sites": {"Fe1": {"Vzz_1e21_V_per_m2": 1.55, "asymmetry": 0.74}, "Fe2": {"Vzz_1e21_V_per_m2": -2.76, "asymmetry": 0.74}, "Am": {"Vzz_1e21_V_per_m2": null}, "B1": {"Vzz_1e21_V_per_m2": 2.81, "asymmetry": 0.01, "Vzz_axis": "at 90° to its shortest bond (to O)", "isotope": "11B", "quadrupole_coupling_size_MHz": 2.76, "highest_NQR_line_MHz": 1.38}, "B2": {"Vzz_1e21_V_per_m2": 2.75, "asymmetry": 0.03, "Vzz_axis": "at 88° to its shortest bond (to O)", "isotope": "11B", "quadrupole_coupling_size_MHz": 2.7, "highest_NQR_line_MHz": 1.35}, "B3": {"Vzz_1e21_V_per_m2": 2.71, "asymmetry": 0.1, "Vzz_axis": "at 89° to its shortest bond (to O)", "isotope": "11B", "quadrupole_coupling_size_MHz": 2.66, "highest_NQR_line_MHz": 1.33}, "O1": {"Vzz_1e21_V_per_m2": -6.84, "asymmetry": 0.51, "isotope": "17O", "quadrupole_coupling_size_MHz": 4.24, "highest_NQR_line_MHz": 1.22}, "O2": {"Vzz_1e21_V_per_m2": -5.25, "asymmetry": 0.73, "isotope": "17O", "quadrupole_coupling_size_MHz": 3.25, "highest_NQR_line_MHz": 0.899}, "O3": {"Vzz_1e21_V_per_m2": -7.96, "asymmetry": 0.49, "isotope": "17O", "quadrupole_coupling_size_MHz": 4.93, "highest_NQR_line_MHz": 1.42}, "O4": {"Vzz_1e21_V_per_m2": -6.56, "asymmetry": 0.85, "isotope": "17O", "quadrupole_coupling_size_MHz": 4.06, "highest_NQR_line_MHz": 1.1}, "O5": {"Vzz_1e21_V_per_m2": -5.94, "asymmetry": 0.9, "isotope": "17O", "quadrupole_coupling_size_MHz": 3.68, "highest_NQR_line_MHz": 0.989}, "O6": {"Vzz_1e21_V_per_m2": -4.93, "asymmetry": 0.96, "isotope": "17O", "quadrupole_coupling_size_MHz": 3.05, "highest_NQR_line_MHz": 0.813}, "O7": {"Vzz_1e21_V_per_m2": -6.45, "asymmetry": 0.78, "isotope": "17O", "quadrupole_coupling_size_MHz": 3.99, "highest_NQR_line_MHz": 1.1}}}, "structure": {"cell": {"a": 7.668, "b": 9.44, "c": 6.141, "beta": 113.95}, "sites": [["Fe", "2a", 0, 0, 0], ["Fe", "4c", 0.2202, 0.3306, 0.5357], ["Am", "2a", 0, 0.5831, 0], ["B", "2b", 0, 0.0503, 0.5], ["B", "2b", 0, 0.6059, 0.5], ["B", "4c", 0.2214, 0.2793, 0.0531], ["O", "2b", 0, 0.1963, 0.5], ["O", "2b", 0, 0.4605, 0.5], ["O", "4c", 0.0707, 0.9783, 0.3574], ["O", "4c", 0.0989, 0.6737, 0.3901], ["O", "4c", 0.1705, 0.3644, 0.1975], ["O", "4c", 0.1939, 0.8355, 0.0883], ["O", "4c", 0.2076, 0.1338, 0.0468]], "relaxed_in": "r²SCAN+U (U = 2.5 eV on Fe)", "starting_structure": "a guess, made by putting other elements into another crystal's structure, with its cell estimated from like compounds, by learned potentials and a fit to DFT's volumes"}, "ground_state": {"method": "r²SCAN+U", "program": "dft", "energy_above_hull_meV_per_atom": 15, "magnetic_order": "antiferromagnetic"}, "notes_on_the_results": {"notes": ["In 10²¹ V/m², Vzz comes out as −22.9 (asymmetry 0.15) at Am. That isn't given as a value, since the f shell may be partly filled, and this calculation can't be relied on for which of its orbitals are filled.", "By Löwdin's projections, B1's p orbital along the axis of Vzz holds 0.50 electrons, and the two across it 0.63 each on average; B2's p orbital along the axis of Vzz holds 0.52 electrons, and the two across it 0.64 each on average; B3's p orbital along the axis of Vzz holds 0.51 electrons, and the two across it 0.64 each on average. These counts move charge from anions to cations, so they compare only between sites with like neighbours, and to about 0.03 electron. In our tests an imbalance of under 0.2 electron followed the gradient poorly.", "Where the asymmetry is near 1, Vzz's sign and axis say little.", "The remaining notes are on the crystal's structure and ground state.", "The crystal's relaxation began in space group R32 with 20 atoms in the primitive cell, and didn't keep that symmetry.", "The ground state's band edges weren't searched for again with spin–orbit coupling, so its gap with that may be too wide."]}, "run_times": {"this_property": ["r²SCAN+U single point with electric field gradients (40 atoms, 108 k-points, spin-polarised): 1.9 min on 16 vCPUs (Intel Xeon).", "r²SCAN+U single point (40 atoms, 108 k-points, spin-polarised): 2.5 min on 16 vCPUs (Intel Xeon).", "Together these used 71 vCPU-minutes."]}}